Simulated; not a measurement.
{"formula": "Tb4Ir7Ge6", "space_group": "Im-3m", "property": "Bader charges", "method": {"name": "r²SCAN, with Bader's analysis of the density", "program": "our DFT code", "known_error": "In our tests on ten compounds of lanthanides with 4f in the core, our DFT code's charge on the lanthanide was 0.03 to 0.08 e higher than VASP's, and no other element's differed by more."}, "notes": ["Sites are numbered by element in the order of the structure's list, and are given only where an element's atoms differ by 0.05 e or more.", "A Bader charge is not an oxidation state: in a salt it's usually smaller, and in an alloy it also counts how the atoms share the space.", "Our own script averages the atoms' charges, and gives any maximum of the density on a bond between two like atoms of a non-metal or metalloid to those atoms.", "Electrons between the atoms, as in an electride, count as an atom's unless the density has a maximum there.", "The values leave out spin–orbit coupling.", "The remaining notes are on the crystal's structure and ground state.", "Tb is calculated as trivalent, with its 4f electrons held in the core, so their moment and levels are left out. Its PAW file is pslibrary's, regenerated with an added f projector that was set by agreement with VASP.", "The ground state's values with spin–orbit coupling are our DFT code's without it, plus the changes that VASP finds in r²SCAN, since our DFT code can't add it with our PAW files that hold 4f electrons in the core."], "structure": {"cell": {"a": 8.369}, "sites": [["Tb", "8c", 0.25, 0.25, 0.25], ["Ir", "2a", 0, 0, 0], ["Ir", "12d", 0.25, 0, 0.5], ["Ge", "12e", 0.3203, 0, 0]], "relaxed_in": "r²SCAN", "starting_structure": "a calculated one from the Materials Project"}, "values": {"mean_charges_e": {"Tb": 1.69, "Ir": -0.95, "Ge": -0.02}, "charges_of_unlike_sites_e": {"Ir1": -0.91, "Ir2": -0.96}, "mean_basin_volumes_Å3": {"Tb": 14.7, "Ir": 20.0, "Ge": 15.7}}, "ground_state": {"method": "r²SCAN", "program": "our DFT code", "energy_above_hull_meV_per_atom": 0, "magnetic_order_without_4f_moments": "none"}, "run_times": {"this_property": ["Our DFT code, r²SCAN single point with Bader charges (17 atoms, 7×7×7 k-mesh): 43 s on 4 vCPUs (AMD EPYC)."]}}